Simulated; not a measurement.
{"formula": "TmRh3C", "space_group": "Pm-3m", "property": "surface energy and work function", "of": {"face": "(1 0 0)", "terminations": ["TmRh, with Rh2C at 2.06 Å beneath it as cut", "Rh2C, with TmRh at 2.06 Å beneath it as cut"]}, "method": {"name": "r²SCAN on a slab", "program": "our DFT code", "known_error": "In our r²SCAN tests, work functions were 0.2 eV too low on average and up to 0.7 (37 faces of 16 crystals), and five elements' mean surface energies within 21% of measurement; compounds' are untested."}, "notes": ["The surface stress is rough: in our test on one face of a metal, it went from 0.8 to 1.9 N/m with the mesh and the thickness.", "The cut breaks 23.5 Rh–Rh (2.91 Å), 23.5 Tm–Rh (2.91 Å) and 5.9 Rh–C (2.06 Å) bonds per nm², for the two new faces together.", "The slab's two sides differ, so its energy and stress are their means, and any pair of numbers is in the order of the terminations.", "The slab is bare and stoichiometric. A learned potential (PET-OMat) chose its cut and starting positions, from which r²SCAN relaxed it, with its middle held. A reconstruction may have been missed, and no other thickness was tried.", "The remaining notes are on the crystal's structure and ground state.", "Tm is calculated as trivalent, with its 4f electrons held in the core, so their moment and levels are left out. Its PAW file is pslibrary's, regenerated with an added f projector that was set by agreement with VASP."], "values": {"mean_surface_energy_J_per_m2": 1.92, "work_function_eV": [3.74, 5.28], "mean_tensile_surface_stress_averaged_over_directions_N_per_m": 3.6, "outer_atoms_move_out_from_slab_middle_A": [{"Tm": -0.05, "Rh": -0.04}, {"Rh": -0.11, "C": 0.07}]}, "structure": {"cell": {"a": 4.122}, "sites": [["Tm", "1a", 0, 0, 0], ["Rh", "3c", 0, 0.5, 0.5], ["C", "1b", 0.5, 0.5, 0.5]], "relaxed_in": "r²SCAN", "starting_structure": "a calculated one from the Materials Project", "slab": {"atoms": 20, "thickness_A": 16.5, "surface_cell": {"a": 4.12, "b": 4.12, "gamma": 90.0}}}, "ground_state": {"method": "r²SCAN", "program": "our DFT code", "energy_above_hull_meV_per_atom": 30, "magnetic_order_without_4f_moments": "none"}, "run_times": {"this_property": ["The learned potential PET-OMat, first guess at the structure, which DFT may not use (5 atoms): 8 s on 4 vCPUs (AMD EPYC).", "The learned potential PET-OMat, screening and relaxations of candidate slabs, 3 runs (at most 112 atoms): from 29 s (1 face) to 2.7 min (7 faces) on 16 vCPUs (AMD EPYC), summing to 3.8 min.", "Our DFT code, r²SCAN relaxation in a fixed cell, 5 runs (cell with vacuum): from 24 s (20 atoms, 81 k-points, 5 steps) to 81 s (60 atoms, 28 k-points, 6 steps) on 16 vCPUs (AMD EPYC), summing to 4.0 min.", "Our DFT code, r²SCAN single point, 7 runs: from 23 s (10 atoms, 1,610 k-points) to 1.8 min (60 atoms, 60 k-points, cell with vacuum) on 16 vCPUs (AMD EPYC), summing to 5.3 min.", "Our DFT code, r²SCAN single point, 3 runs (5 atoms): from 29 s (3,136 k-points) to 47 s (3,220 k-points) on 4 vCPUs (AMD EPYC), summing to 1.9 min.", "Together these used 3.7 vCPU-hours.", "These runs were for 5 cuts of its faces together."]}}